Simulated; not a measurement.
{"formula": "K5AgP2", "space_group": "P6_3/mmc", "property": "spin–orbit splittings at the band edges", "method": {"name": "r²SCAN with spin–orbit coupling", "program": "dft", "known_error": "In our tests on 11 semiconductors with no atom heavier than tellurium, r²SCAN's split-off energies were typically 5% under the measured ones (in Carrier and Wei, arXiv:cond-mat/0403409), while its gaps are usually too narrow, and its spin splittings have had only one test against measurement (Sakano et al., arXiv:1205.3005)."}, "notes": ["The bands, and so the gap, were made self-consistent with spin–orbit coupling, with no atom moved.", "The crystal has an inversion, which with time reversal keeps every level twofold, so no band's spins are split."], "caution": "The crystal's structure or ground state is in some doubt; see the notes after the results.", "structure": {"cell": {"a": 5.619, "c": 18.749}, "sites": [["K", "2c", "1/3", "2/3", 0.25], ["K", "4e", 0, 0, 0.1423], ["K", "4f", "1/3", "2/3", 0.0499], ["Ag", "2d", "1/3", "2/3", 0.75], ["P", "4f", "1/3", "2/3", 0.6217]], "relaxed_in": "r²SCAN+rVV10", "starting_structure": "a calculated one from the Alexandria database"}, "values": {"r²SCAN_gap_without_the_coupling_eV": 0.88, "r²SCAN_gap_with_the_coupling_eV": 0.88, "valence_top_at": "M", "conduction_bottom_at": "Γ", "valence_spin_splitting_meV": 0, "valence_spin_splitting_coefficient_α_eV_Å": 0, "conduction_spin_splitting_meV": 0, "conduction_spin_splitting_coefficient_α_eV_Å": 0}, "ground_state": {"method": "r²SCAN+rVV10", "program": "dft", "energy_above_hull_meV_per_atom": 3, "magnetic_order": "none"}, "notes_on_the_results": {"notes": ["Without the coupling, neither edge is a threefold level that lies clear of the other bands, so no split-off energy is given.", "The remaining notes are on the crystal's structure and ground state.", "At its size, the gap in r²SCAN+rVV10 is typically 20 to 40% too narrow, by our tests, and can be under half the real one."]}, "run_times": {"this_property": ["r²SCAN single point, 2 runs (16 atoms): 15 s (32 k-points) and 30 s (98 k-points) on 4 vCPUs (Intel Xeon).", "r²SCAN single point with band energies (16 atoms, 72 k-points, bands at 47 k-points): 18 s on 16 vCPUs (Intel Xeon).", "r²SCAN single point with band energies (16 atoms, 72 k-points, bands at 8 k-points): 13 s on 4 vCPUs (Intel Xeon).", "r²SCAN+SOC single point with band energies (16 atoms, 50 k-points, with a search for the band edges over many further k-points): 17 s on 16 vCPUs (Intel Xeon).", "Together these used 13 vCPU-minutes."]}}